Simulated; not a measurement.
{"formula": "Bi3Te4", "space_group": "R-3m", "property": "orbital make-up of the electronic states", "method": {"name": "r²SCAN+rVV10, with Löwdin's projections of the states", "program": "our DFT code", "known_error": "In our tests on 61 crystals, our DFT code and VASP agreed within 0.05 eV on a centre and 1 point on a share nine times in ten, but another choice of orbitals often changes a share by 10 to 60% of itself, and typically moves a centre by 0.1 eV, or by 0.3 for an early metal's d and 0.7 for a metal's p."}, "notes": ["Our DFT code projects the states on free atoms' orbitals, made orthogonal by Löwdin's method, and our own script averages over energy, so counts and shares are approximate.", "A shell's centre is the mean energy of the middle 80% of its filled states, over all its element's atoms, and its marks are the means around their 10% and 90% points. Its count includes its share of the bonds, so a formally empty shell has one too.", "Energies are from the Fermi level, and states are counted down to −17 eV. A shell may have gaps between its marks, so its centre is a mean and needn't be a level. Weight in a distant band can pull a mark far out, and the centre too.", "Densities of states are of both spins, and are converged to about 5%, except beside narrow peaks and in dips. Those at the Fermi level are averaged over about 0.1 eV, so beside a steep edge they take in its tail.", "The rest of the states lies in shells that aren't named, such as most elements' outer s, or in no orbital, as between the atoms.", "These states are calculated without spin–orbit coupling, which would split Bi 6p and Te 5p."], "values": {"filled_shells": {"Bi 6s": {"electrons_per_atom": 2.0, "centre_eV": -11.59, "lower_mark_eV": -13.5, "upper_mark_eV": -6.0}, "Bi 6p": {"electrons_per_atom": 2.7, "centre_eV": null, "lower_mark_eV": null, "upper_mark_eV": -1.4}, "Te 5s": {"electrons_per_atom": 1.9, "centre_eV": -11.69, "lower_mark_eV": -13.4, "upper_mark_eV": -8.2}, "Te 5p": {"electrons_per_atom": 4.3, "centre_eV": -3.26, "lower_mark_eV": -6.0, "upper_mark_eV": -1.6}}, "states_at_the_fermi_level_per_eV_per_atom": 0.47, "mean_states_per_eV_per_atom_in_ranges_from_the_fermi_level": {"−1.5 to 0 eV": 0.2, "−0.3 to 0 eV": 0.32, "0 to 0.3 eV": 0.53, "0 to 1.5 eV": 0.67}, "shares_at_the_fermi_level_percent": {"Bi 6p": 64, "Te 5p": 25, "Te 5s": 7, "Bi 6s": 1, "the rest": 3}, "states_at_the_fermi_level_per_eV_per_atom_of_its_element": {"Bi 6s": 0.012, "Bi 6p": 0.7, "Te 5s": 0.054, "Te 5p": 0.21}}, "structure": {"cell": {"a": 4.591, "c": 39.666}, "sites": [["Bi", "3a", 0, 0, 0], ["Bi", "6c", 0, 0, 0.4276], ["Te", "6c", 0, 0, 0.1332], ["Te", "6c", 0, 0, 0.2895]], "relaxed_in": "r²SCAN+rVV10", "starting_structure": "a calculated one from the Alexandria database"}, "ground_state": {"method": "r²SCAN+rVV10", "program": "our DFT code", "energy_above_hull_meV_per_atom": 68, "magnetic_order": "none"}, "notes_on_the_results": {"notes": ["Part of Bi 6p lies far down, among the s bands, which pull its lower mark down to −9.2 eV, and can pull its centre too, which comes out at −4.05 eV, so neither is given as a value.", "Within 1.5 eV of the Fermi level the density of states, per eV and atom and averaged over about 0.1 eV, is highest (0.93) at the lower end of that range. Within 1.5 eV of the Fermi level it is lowest (0.002) at −0.85 eV."]}, "run_times": {"this_property": ["Our DFT code, r²SCAN+rVV10 single point with density of states (7 atoms, 9×9×9 k-mesh, 17×17×17 k-mesh for the density of states): 47 s on 16 vCPUs (AMD EPYC)."]}}